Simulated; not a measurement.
{"material": "amorphous Ti₆₈Ta₃₂ oxide", "family": "optical oxide films and glasses", "design": {"base": "Ti", "second": "Ta", "second_percent": 32, "third": null, "third_percent": 0, "fourth": null, "fourth_percent": 0}, "nominal_atomic_percent": {"O": 68.35, "Ta": 10.13, "Ti": 21.52}, "method": "The learned potential PET-MAD-S 1.6 cooled 6 melts of about 99 atoms (starting temperature 3400 to 4300 K) at 76 to 94 K/ps, with its pressure corrected to DFT's, to 45% of their starting temperature, and then to 300 K in a few ps. r²SCAN+rVV10 then relaxed each glass's atoms and volume at 0 K. Springs kept the hot anions from pairing. So fast a quench leaves more disorder than a real glass has, and the composition may really crystallise or unmix. VASP then calculated the cells in r²SCAN+rVV10 at one k-point, without spin. A cell counts as relaxed if no force is over 0.15 eV/Å. A learned potential proposes how the ions follow a strain or a field, and directions in which it slides are pinned. That can leave one cell's modulus a fifth too high. The moduli are Voigt's averages, an upper bound. Neighbours are counted within 1.32 times the cation's usual distance to its three nearest anions, and their means are over the cations. The mean bond length averages each kind of bond's median. The formation energy is from the elements' crystals and molecules, whose runs had their own cutoff and k-meshes, with no correction. The electrons' responses are plain r²SCAN's. The spectrum is of independent electrons on a finer mesh, with the empty bands raised by HSE06's shift. Tauc's line is fitted where α is 30,000 to 200,000 per cm, and no gap is given where it ends well below the cells' lowest transitions. The index is at 633 nm, from ε∞ in a finite field, with that spectrum's dispersion.", "check_against_measurements": {"summary": "Against measurements on dense films and bulk glasses of oxides and oxynitrides, this method's mean error, and its root-mean-square error in a change, were: density 1% low and 5% (45 cases); Young's modulus 18% low and 21% (29 cases); index 1% high and 3% (34 cases); dielectric constant κ 3% low and 37% (76 cases); Tauc gap 13% low and 23% (31 cases, and 1 with no value). Over amorphous materials of all sorts, they were 1% high and 2% for 50 bond lengths, and 1% high and 13% for 53 coordination numbers. No formation energy or thermal conductivity was compared.", "properties": {"density": {"bar": "met", "least_change_taken_as_resolved": "12%"}, "Young's modulus": {"bar": "missed, with an error in a change of 21% (23% among films), against a bar of 11% and 64% for predicting no change", "least_change_taken_as_resolved": "26%"}, "refractive index": {"bar": "missed, with an error in a change of 4.1% among films, against a bar of 3.5% and 19% for predicting no change", "least_change_taken_as_resolved": "7%"}, "dielectric constant κ": {"bar": "missed, with an error in a change of 37% (45% among films), against a bar of 15% and 90% for predicting no change", "least_change_taken_as_resolved": "57%"}, "Tauc gap": {"bar": "missed, with an error in a change of 23%, against a bar of 9% and 39% for predicting no change", "least_change_taken_as_resolved": "26%"}, "mean bond length": {"bar": "missed, with an error in a change of 2.7% among films, against a bar of 2% and 22% for predicting no change", "least_change_taken_as_resolved": "4%"}, "mean coordination number": {"bar": "missed, with an error in a change of 13% (15% among films), against a bar of 10% and 69% for predicting no change", "least_change_taken_as_resolved": "17%"}}}, "density_g_per_cm3": {"mean": 5.462, "standard_error": 0.091, "cells": 6}, "youngs_modulus_gpa": {"mean": 109.952, "standard_error": 8.727, "cells": 6}, "refractive_index": {"mean": 2.337, "standard_error": 0.027, "cells": 4}, "static_dielectric_constant": {"mean": 27.359, "standard_error": 2.269, "cells": 4}, "tauc_gap_ev": {"mean": 4.073, "standard_error": 0.03, "cells": 4}, "mean_coordination": {"mean": 5.596, "standard_error": 0.092, "cells": 6}, "mean_bond_length_angstrom": {"mean": 1.942, "standard_error": 0.01, "cells": 6}, "formation_energy_ev_per_atom": {"mean": -3.2, "standard_error": 0.004, "cells": 6}, "reuss_lower_bound_on_youngs_modulus_gpa": 83.292, "neighbours": {"O": {"Ta": {"number": 0.872, "median_distance_angstrom": 1.972}, "Ti": {"number": 1.719, "median_distance_angstrom": 1.926}}, "Ta": {"O": {"number": 5.9, "median_distance_angstrom": 1.972}}, "Ti": {"O": {"number": 5.453, "median_distance_angstrom": 1.926}}}, "spectrum": {"note": "Near and below the gap it includes the defect states that so fast a quench leaves.", "photon_energy_ev": [3.1, 3.6, 4.1, 4.6, 5.1, 5.6, 6.1, 6.6, 7.1], "epsilon_2": [0.0, 0.0, 0.026, 1.184, 4.063, 6.136, 6.659, 6.381, 6.023]}, "notes_on_the_results": {"remarks": ["HSE06's highest filled and lowest empty levels at Γ, which may be a defect's, lie 4.13, 4.17, 4.17, 4.15 eV apart in the cells. It puts the six levels on each side of the gap 1.18 eV further apart, on average, than r²SCAN does.", "Tauc's line is fitted to the cells' mean r²SCAN spectrum of independent electrons, raised by that much, where α is 30,000 to 200,000 cm⁻¹. α first reaches 10,000 cm⁻¹ at 4.25 eV and 100,000 cm⁻¹ at 4.65 eV.", "The cells' own indices are 2.389, 2.260, 2.338, 2.360, and those cells' mean density is 5.508 g/cm³."]}, "run_times": ["melt and quench on the learned potential PET-MAD-S 1.6 (with VASP's single points, to correct its pressure), 6 runs (98 to 101 atoms): 7,466 to 9,910 s each on 4 vCPUs (AMD EPYC).", "r²SCAN+rVV10 relaxation in VASP, 6 runs (98 to 101 atoms): 348 to 2,146 s each on 16 vCPUs (AMD EPYC, Intel Xeon).", "r²SCAN response to a field in VASP, 4 runs (98 to 101 atoms): 1,794 to 2,245 s each on 16 vCPUs (AMD EPYC, Intel Xeon).", "r²SCAN+rVV10 force constants in VASP, 4 runs (98 to 101 atoms): 649 to 1,600 s each on 16 vCPUs (AMD EPYC, Intel Xeon).", "r²SCAN+rVV10 elastic constants in VASP, 6 runs (98 to 101 atoms): 1,229 to 3,442 s each on 16 vCPUs (AMD EPYC, Intel Xeon).", "HSE06 levels in VASP, 4 runs (98 to 101 atoms): 286 to 361 s each on 16 vCPUs (AMD EPYC).", "r²SCAN optical spectrum in VASP, 4 runs (98 to 101 atoms): 700 to 1,177 s each on 16 vCPUs (AMD EPYC)."]}